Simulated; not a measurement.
{"formula": "Sr2Ir2O7", "space_group": "Fd-3m", "property": "surface energy and work function", "of": {"face": "(1 0 0)", "termination": "half a plane of Sr2Ir2, with O at 0.70 Å beneath it as cut"}, "method": {"name": "r²SCAN on a slab", "program": "dft"}, "notes": ["The cut leaves half of one plane on each side, and a face that ends in a whole plane can have very different values.", "The cut breaks 14.7 Sr–O (2.26 to 2.65 Å) and 11.0 Ir–O (1.97 Å) bonds per nm², for the two new faces together.", "The slab is bare and stoichiometric. A learned potential (PET-OMat) chose its cut and starting positions, from which r²SCAN relaxed it.", "The values leave out spin–orbit coupling.", "The remaining notes are on the crystal's structure and ground state.", "Without a U, r²SCAN can turn an insulating oxide or halide with moments into a metal.", "r²SCAN can give a metal moments that are too large, or that the real one lacks, and can choose the wrong order."], "caution": "Some of these results are doubtful; see the notes after them.", "values": {"surface_energy_J_per_m2": null, "work_function_eV": null}, "structure": {"origin_choice": 2, "cell": {"a": 10.43}, "sites": [["Sr", "16c", 0, 0, 0], ["Ir", "16d", 0.5, 0.5, 0.5], ["O", "8a", 0.125, 0.125, 0.125], ["O", "48f", 0.433, 0.125, 0.125]], "relaxed_in": "r²SCAN", "starting_structure": "a calculated one from the Alexandria database", "slab": {"atoms": 44, "thickness_A": 10.4, "surface_cell": {"a": 7.37, "b": 7.37, "gamma": 90.0}}}, "ground_state": {"method": "r²SCAN", "program": "dft", "energy_above_hull_meV_per_atom": 70, "magnetic_order": "ferromagnetic"}, "notes_on_the_results": {"notes": ["The slab, or the cell that it's set against, may not have kept the crystal's state of spins and orbitals. So its figures are unreliable, and none is given as a value.", "The remaining notes are on the crystal's structure and ground state.", "The crystal lies 70 meV per atom above another structure of this formula, one built by analogy with a form of Sr₂Sb₂O₇, in space group Imma.", "Spin–orbit coupling takes the ground state's density of states at the Fermi level from 0.55 to 0.39 per eV per atom. So large a change may come from a sharp peak, and is then unreliable."], "on_the_method": {"known_error": "None applies, since it gives no value."}}, "run_times": {"this_property": ["The learned potential PET-OMat, first guess at the structure, which DFT may not use (22 atoms): 8 s on 4 vCPUs (Intel Xeon).", "The learned potential PET-OMat, screening and relaxations of candidate slabs, 4 runs: from 68 s to 4.2 min (both of those: at most 96 atoms, 1 face) on 16 vCPUs, summing to 11 min.", "r²SCAN relaxation in a fixed cell, 4 runs (spin-polarised, cell with vacuum): from 71 s (44 atoms, 25 k-points, 5 steps) to 5.2 min (44 atoms, 25 k-points, 21 steps) on 16 vCPUs (AMD EPYC), summing to 13 min.", "r²SCAN single point, 5 runs (spin-polarised): from 86 s (22 atoms, 832 k-points) to 4.6 min (66 atoms, 48 k-points, cell with vacuum) on 16 vCPUs (AMD EPYC), summing to 14 min.", "r²SCAN single point, 2 runs (22 atoms, spin-polarised): 72 s (704 k-points) and 80 s (864 k-points) on 16 vCPUs (AMD EPYC).", "Together these used 11 vCPU-hours.", "These runs were for 4 cuts of its faces together."]}}